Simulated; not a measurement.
{"formula": "Ca4GeN4", "space_group": "P-1", "property": "large polarons", "method": {"name": "r²SCAN, by Fröhlich's model and Feynman's solution of it, from the band masses, the Born charges and the vibrations at Γ", "program": "dft", "known_error": "In our tests on six simple semiconductors and halides, the electrons' coupling lay within 20% of the value that follows from measurements in five (listed by Devreese, arXiv:cond-mat/0004497) and was half of it in CuCl (whose measured phonon we took from memory), and holes, edges of d or f bands and compounds of Pb, Bi or Po weren't tested."}, "notes": ["Masses are in electron masses, at the polar phonons' energy from each band edge, and α is the Fröhlich coupling. The model leaves out short-range forces, which can trap a carrier whatever its α.", "Here k is in the reciprocal vectors of the cell that is given.", "The remaining notes are on the crystal's structure and ground state.", "The gap in r²SCAN is typically 20 to 30% too narrow, by our tests."], "caution": "The crystal's structure or ground state is in some doubt; see the notes after the results.", "structure": {"cell": {"a": 5.884, "b": 6.026, "c": 8.759, "alpha": 71.83, "beta": 80.01, "gamma": 68.28}, "sites": [["Ca", "2i", 0.2183, 0.4362, 0.3299], ["Ca", "2i", 0.2328, 0.9558, 0.1095], ["Ca", "2i", 0.2676, 0.7813, 0.5197], ["Ca", "2i", 0.2719, 0.5088, 0.9317], ["Ge", "2i", 0.279, 0.1535, 0.7478], ["N", "2i", 0.0233, 0.2923, 0.8944], ["N", "2i", 0.1008, 0.1718, 0.5815], ["N", "2i", 0.4721, 0.3666, 0.6937], ["N", "2i", 0.4867, 0.8296, 0.855]], "relaxed_in": "r²SCAN", "starting_structure": "a calculated one from the Open Quantum Materials Database"}, "values": {"electron_frohlich_coupling": 1.08, "electron_polaron_binding_meV": 69, "electron_polaron_mass_m_e": 0.44, "hole_frohlich_coupling": null, "hole_polaron_binding_meV": null, "hole_polaron_mass_m_e": null, "mean_longitudinal_polar_phonon_meV": 63}, "ground_state": {"method": "r²SCAN", "program": "dft", "energy_above_hull_meV_per_atom": 16, "magnetic_order": "none"}, "notes_on_the_results": {"notes": ["ε∞ is 5.51 and ε₀ is 16.1, and 1/ε∞ − 1/ε₀, as a mean over directions, is 0.119. The longitudinal polar modes that screen most lie between 32 and 84 meV.", "Electrons, at Γ: the conductivity mass is 0.36, and α uses ⟨√m⟩² = 0.36. Summed over the polar modes, α is 1.08, and with a mean phonon of 63 meV the length √(ħ/2mω) is 12.9 Å. The polaron is bound by 68.6 meV, and its mass is 0.44.", "Holes, at the zone-boundary point k = (0.5, 0.5, 0): the conductivity mass is 1.8, and α uses ⟨√m⟩² = 2.5. Summed over the polar modes, α is 2.80, and with a mean phonon of 63 meV the length √(ħ/2mω) is 4.9 Å. The polaron is bound by 184 meV, and its mass is 3.4. With the band's anisotropy, the coupling is taken to add to the polaron's mass as α = 3.10 would in a round band. By direction and band, the masses run from about 1.1 to 14 or more, so one mass stands for them only roughly. So heavy a carrier, with so short a length, may really be a small polaron, which this model doesn't describe. None of these numbers for the holes counts as a value, since in r²SCAN another valley at a point near k = (0, 0.01, 0), or a flat stretch of the band, lies within 0.05 eV of their edge, and the model leaves that out.", "The remaining notes are on the crystal's structure and ground state.", "The crystal lies 16 meV per atom above another structure of this formula, one from the Materials Project in space group P2_1/c."]}, "run_times": {"this_property": ["r²SCAN DFPT Γ-point phonons, permittivity and Born charges with their ground state (18 atoms, 60 k-points, further k-points of its own for the field's response): 1.7 min on 16 vCPUs (Intel Xeon).", "r²SCAN single point with band energies, 2 runs (18 atoms, 32 k-points, bands at 189 k-points): 19 to 31 s each on 16 vCPUs (Intel Xeon).", "r²SCAN single point with band energies, 2 runs (18 atoms, 32 k-points, bands at 7 k-points): 6 s each on 4 vCPUs (AMD EPYC).", "Together these used 42 vCPU-minutes."]}}